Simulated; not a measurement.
{"formula": "BaCu2GeS4", "space_group": "P3_121", "property": "point defect", "of": {"defect": "Cu vacancy"}, "method": {"name": "DD-RSH-CAM supercell at one k-point, with the atoms held where r²SCAN left them after a search in PBEsol, and corrected for its size", "program": "VASP 6.6.1, with our DFT code for the band gap and the permittivities, and pydefect 0.10.1 for the correction"}, "notes": ["Charges from +1 to −1 were calculated, in a supercell of 72 atoms whose images lie 10.8 Å apart. There, at one mean-value k-point, away from Γ, VASP relaxed six defect structures with PBEsol, and then, with r²SCAN, the best at each charge that the defect held. A relaxation stops, often at its first step in the second functional, once it is predicted to gain under 4 meV more in the first or 8 meV in the second, and that gain is counted. One that runs out of steps may have up to 50 meV left. The size correction (after Kumagai and Oba) uses a static permittivity of 10.3 to 10.4 by axis.", "The remaining notes are on the crystal's structure and ground state.", "A measured crystal that otherwise matches it is reported with a distortion to a lower symmetry, which the calculated one lacks.", "r²SCAN puts Cu's and Ag's filled d levels too high, so such a compound's gap is typically 0.6 to 1.1 eV too narrow, and can close."], "caution": "Some of these results are doubtful; see the notes after them.", "values": {"host_band_gap_eV": 3.06, "stable_charges": [0, -1], "transition_levels": [{"charges": "0/-1", "above_valence_band_eV": 0.87, "below_conduction_band_eV": 2.19}]}, "structure": {"cell": {"a": 6.229, "c": 15.446}, "sites": [["Ba", "3a", 0.4318, 0, "1/3"], ["Cu", "6c", 0.0684, 0.4218, 0.4221], ["Ge", "3b", 0.2886, 0, "5/6"], ["S", "6c", 0.0461, 0.5306, 0.0528], ["S", "6c", 0.0944, 0.7632, 0.498]], "relaxed_in": "r²SCAN", "starting_structure": "a measured one from the Crystallography Open Database"}, "ground_state": {"method": "r²SCAN", "program": "our DFT code", "energy_above_hull_meV_per_atom": 0, "magnetic_order": "none"}, "notes_on_the_results": {"notes": ["VASP then ran DD-RSH-CAM on two of the defect's structures and on the perfect cell, with the atoms held. Those are the states that were stable in r²SCAN or might become so, and the hybrid hasn't tested any other charge. The valence-band top is the perfect cell's highest level, moved by r²SCAN's step from its k-point to the true top, and the gap of 3.1 eV is DD-RSH-CAM's by our DFT code. DD-RSH-CAM's share of exact exchange falls from 100% at short range to 14% at long range, which is the inverse of the crystal's electronic permittivity, and is half way between at 0.4 Å. In our tests DD-RSH-CAM gives Cu₂O its measured gap, but makes those of CuCl, CuBr and CuI 0.5 to 0.8 eV too wide.", "As the Fermi level rises through the gap, the defect's charge goes from 0 to −1. (0/−1) lies 0.87 eV above the valence-band top and 2.19 eV below the conduction-band bottom. No positive state was found to be stable in the gap.", "Counting from the valence-band top, the study from r²SCAN's energies, in HSE06's gap of 2.4 eV, has (0/−1) shallow, about 0.098 eV from the valence-band top by a hydrogen-like model.", "At a charge of −1, its 4 nearest S (at first 2.33 to 2.39 Å away) move about 0.05 Å outwards. At a charge of 0, with one unpaired electron and 88% of the atoms' spin on one Cu, its 4 nearest S (at first 2.33 to 2.39 Å away) move about 0.1 Å outwards.", "At a charge of 0, DD-RSH-CAM leaves a force of 1.0 eV/Å, net of any in the perfect cell, on an atom, so that state might gain up to some tenths of an eV by relaxing.", "The remaining notes are on the crystal's structure and ground state.", "The crystal's relaxation began in space group P3_1 with 24 atoms in the primitive cell, and ended within 0.03 Å of the higher symmetry of space group P3_121."], "on_the_method": {"known_error": "This sort of defect wasn't checked systematically, but donors' levels deeper than 0.1 eV were 0.4 eV from measured ones on average, and anion vacancies' 0.2 eV."}}, "run_times": {"this_property": ["Our DFT code, r²SCAN DFPT permittivity and Born charges with their ground state (24 atoms, 50 k-points, further k-points of its own for the field's response): 6 s on one H100 GPU.", "Our DFT code, RPA@r²SCAN dielectric matrix at one q-point with its ground state (24 atoms, 4 k-points, 2,165 empty bands, 100 eV screening cutoff): 1.7 min on 16 vCPUs (Intel Xeon).", "Our DFT code, DD-RSH-CAM single point (24 atoms, 36 k-points): 2.8 min on 16 vCPUs (AMD EPYC).", "Our DFT code, DD-RSH-CAM's screened stand-in single point with band energies (24 atoms, 36 k-points, bands at 1 k-point): 5.3 min on 16 vCPUs (AMD EPYC).", "Our DFT code, r²SCAN single point (24 atoms, 36 k-points): 27 s on 4 vCPUs (Intel Xeon Platinum 8259CL).", "Our DFT code, HSE06 single point with band energies (24 atoms, 36 k-points, bands at 1 k-point): 4.3 min on 16 vCPUs (AMD EPYC).", "Our DFT code, r²SCAN single point with band energies (24 atoms, 50 k-points, bands at 4 k-points): 38 s on 4 vCPUs (Intel Xeon Platinum 8488C).", "Our DFT code, r²SCAN DFPT Γ-point phonons, permittivity and Born charges with their ground state (24 atoms, 50 k-points, further k-points of its own for the field's response): 4.0 min on 16 vCPUs (AMD EPYC).", "pydefect, finite-size charge corrections, 7 runs: 2 to 3 s each on 4 vCPUs, summing to 17 s.", "Its runs, timed or not, include those on the perfect crystal, and the semilocal search for the defect's structures."]}}